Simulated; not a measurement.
{"formula": "YAuTe2", "space_group": "P-42_1m", "property": "effective masses", "method": {"name": "r²SCAN+rVV10 without spin–orbit coupling or phonons, as the bare bands' conductivity masses, averaged over each edge's carriers at 300 K", "program": "The DFT code and BoltzTraP2 26.3.1", "known_error": "In our tests against HSE06 with spin–orbit coupling, r²SCAN's mean masses were 8% off for the electrons of 12 semiconductors and 13% off for the holes of nine, which were mostly too light."}, "notes": ["A carrier's mass is the harmonic mean over directions.", "The distance to the next band is the least at one k-point, among the states within 0.1 eV of the edge.", "Spin–orbit coupling on its heavy atoms can change the masses markedly.", "Spin–orbit coupling splits a degenerate valence top, and can make the holes' density-of-states mass lighter.", "The remaining notes are on the crystal's structure and ground state.", "The ground state's two gaps alone don't show whether spin–orbit coupling has inverted the bands.", "Without spin–orbit coupling, a narrow gap in r²SCAN+rVV10 of a compound of Sb, Te, Hg or Tl can be too wide as well as too narrow.", "With spin–orbit coupling a gap in r²SCAN+rVV10 is usually too narrow, unless the bands are inverted, so it needn't be nearer the real one than the gap without."], "caution": "The crystal's structure or ground state is in some doubt; see the notes after the results.", "structure": {"cell": {"a": 6.794, "c": 4.901}, "sites": [["Y", "2c", 0, 0.5, 0.1727], ["Au", "2a", 0, 0, 0], ["Te", "4e", 0.1999, 0.6999, 0.6986]], "relaxed_in": "r²SCAN+rVV10", "starting_structure": "a calculated one from the Alexandria database"}, "values": {"electron_mass_mₑ": 0.27, "electron_masses_by_direction_mₑ": {"in the ab plane": 0.21, "along c": 0.76}, "electron_density_of_states_mass_mₑ": 0.3, "effective_density_of_conduction_states_at_300_K_per_cm3": 4.1e+18, "conduction_bottom_at": "Γ", "distance_to_the_next_conduction_band_eV": 0.86, "hole_mass_mₑ": 0.36, "hole_masses_by_direction_mₑ": {"in the ab plane": 0.34, "along c": 0.42}, "hole_density_of_states_mass_mₑ": 0.61, "effective_density_of_valence_states_at_300_K_per_cm3": 1.2e+19, "valence_top_at": "Γ", "distance_to_the_next_valence_band_eV": 0.0}, "ground_state": {"method": "r²SCAN+rVV10", "program": "dft", "energy_above_hull_meV_per_atom": 62, "magnetic_order": "none"}, "notes_on_the_results": {"notes": ["Two bands meet at the valence top, to within 5 meV.", "The remaining notes are on the crystal's structure and ground state.", "Another structure of this formula, one from Alexandria in space group Cm, lies 18 meV per atom below the crystal."]}, "run_times": {"this_property": ["r²SCAN+rVV10 single point with band energies (8 atoms, 160 k-points, bands at 36 k-points): 32 s on 4 vCPUs (Intel Xeon).", "r²SCAN+rVV10 single point with band energies, 5 runs (8 atoms, 160 k-points): from 9 s (bands at 118 k-points) to 23 s (bands at 320 k-points) on 16 vCPUs, summing to 83 s.", "BoltzTraP2, band interpolation and Boltzmann transport (8 atoms, 4 bands, 370 irreducible k-points): 7 s on 4 vCPUs (AMD EPYC).", "Together these used 25 vCPU-minutes."]}}